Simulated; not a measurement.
{"material": "amorphous SiO₂/largely crystalline HfO₂ with an oxide layer of 75% Ge and 25% Nb", "family": "dipole layers between amorphous silica and largely crystalline hafnia", "design": {"dopant": "Nb", "codopant": "Ge", "share": 75}, "added_cations_1e14_per_cm2": {"Ge": 5.44, "Nb": 1.81}, "method": "Learned potentials made this structure. NEP89 quenched the two films, and PET-MAD relaxed them, and then, with every mass set to 25 u, melted the middle of the stack at 5000 K, held it at 3200 K for 4.5 ps, cooled it to 1400 K in 9 ps and then to 100 K, and relaxed it. r²SCAN at 500 eV (PAW, Γ point, dipole correction) then relaxed it for up to 12 steps, towards 0.12 eV/Å. Atoms tagged 0 stayed where the potentials put them, and those tagged 2 moved as one body. The undoped stacks' and crystalline oxides' values were calculated beforehand in the DFT code, with the same PAW files. A threshold shift is the vacuum step of a blank, which is the same stack with a layer of HfO₂, less this stack's.", "check_against_measurements": "This method missed its check: for six elements, differences between mean shifts were 0.32 V off, where 0.25 was allowed and predicting no change gives 0.44. That supports a large change's direction, and not its size. The other quantities are unchecked. No measured shift was compared for Ge. No measured shift was compared for Nb.", "limits": "There is no silicon channel, gate metal or fixed charge, and the layer was put at the interface by hand. The potentials have no explicit long-range electrostatics. PET-MAD's energies favour large dipoles more than r²SCAN's do, so it probably exaggerates differences between layers. The slab's free faces can set its gap. The melt's height is fixed by an assumed volume for each oxide, which the added thickness mostly repeats.", "note": "This is one small glass. Its step scatters from glass to glass by 0.6 to 1.2 V, depending on the layer, so only the mean of many is a prediction. A state's shares are as the DFT code divides it among the atoms, and another division would give other shares.", "zero_of_the_shifts": "The blank only adds HfO₂ to HfO₂, which should shift nothing, yet its vacuum step lies 0.26 ± 0.05 V from that of the stack with no layer, for an unknown cause. So the zero of these shifts is unsure by about that much, and those from the blank were mostly more negative than the measured ones. This layer's mean shift is negative from the blank and positive from the stack with no layer, so the calculation doesn't show which way it moves a threshold.", "threshold_shift_of_all_cells_V": {"mean": -0.084, "standard_error": 0.078, "cells": 128, "mean_from_the_stack_with_no_layer": 0.18}, "r2SCAN": {"vacuum_step_hafnia_less_silica_eV": -1.614, "slab_gap_eV": 3.568, "highest_filled_state_shares": {"O": 0.95, "Si": 0.0, "Hf": 0.05, "Nb": 0.0, "Ge": 0.0}, "lowest_empty_state_shares": {"O": 0.35, "Si": 0.0, "Hf": 0.09, "Nb": 0.5, "Ge": 0.06}, "threshold_shift_V": -0.061, "largest_force_left_eV_per_angstrom": 0.087, "dopants": {"Ge": {"effective_coordination_number": 4.12, "oxygen_bond_angstrom": 1.767, "share_of_its_oxygens_on_Si": 0.32, "share_of_its_oxygens_on_Hf": 0.5}, "Nb": {"effective_coordination_number": 4.83, "oxygen_bond_angstrom": 1.952, "share_of_its_oxygens_on_Si": 0.1, "share_of_its_oxygens_on_Hf": 0.7}}, "Si_O_Si_bridges": 43, "oxygens_on_one_Si": 10, "O_O_bonds": 0}, "structure_from_the_learned_potentials": {"cell_angstrom": [10.5, 10.5, 30.0], "elements": "O O O Si O O O Si Si Si O O O O Si O O O O O O O O O O Si Si O O O Si Si O Si O O Si O O O Si Si Si O Si O O Si O O O O O O O O Si O Si O O Si Si O Si O Si Si O Si O O O Hf O O Hf O O Hf O O O Hf O O Hf Hf Hf O O Hf Hf O O O Hf Hf O O O O O O O Hf O Hf Hf Hf O O O O O O O Hf O O Hf O O Hf O Hf O O O Hf Hf O Hf O O O O O O O O Hf Hf O Nb Ge O Ge O Ge O O O Ge O O O O O Ge O O O Ge O O O O Nb", "tags": "1001110110101101100000101001101011100010000010100111001000101100001101112212211111121222211122112122221221111212122211112211211111112121122221211111111111111111111111111", "positions_angstrom": [[8.247, 9.864, 12.488], [8.244, 7.063, 5.476], [1.873, 1.411, 7.295], [3.968, 6.9, 13.928], [4.055, 0.75, 14.183], [2.631, 6.142, 10.323], [1.326, 9.439, 7.564], [6.818, 5.598, 11.25], [9.901, 2.759, 9.912], [7.905, 9.722, 8.772], [8.537, 2.112, 10.497], [9.821, 8.393, 6.754], [9.645, 7.597, 12.327], [7.142, 4.085, 11.789], [4.308, 3.884, 6.685], [2.863, 10.251, 12.235], [6.035, 2.876, 9.87], [9.495, 9.501, 9.101], [7.973, 9.884, 5.561], [5.726, 4.216, 5.961], [7.394, 2.097, 5.828], [3.8, 10.243, 7.79], [0.279, 9.942, 11.935], [7.485, 3.846, 7.878], [7.511, 5.839, 9.799], [7.238, 3.66, 6.265], [0.405, 1.994, 7.045], [9.516, 4.304, 9.658], [7.985, 5.905, 15.353], [1.698, 5.361, 8.031], [4.152, 9.987, 13.146], [2.68, 9.256, 8.412], [3.783, 3.898, 10.881], [1.735, 9.374, 11.505], [0.607, 2.562, 10.992], [7.784, 0.582, 7.891], [1.443, 4.853, 6.501], [3.001, 4.612, 5.99], [0.599, 7.272, 16.715], [8.394, 4.509, 5.486], [8.338, 4.94, 8.736], [3.43, 1.327, 7.685], [1.965, 6.646, 8.97], [0.536, 7.417, 9.028], [6.914, 10.329, 11.718], [4.382, 4.26, 8.288], [0.504, 6.364, 14.298], [0.031, 8.687, 8.157], [7.431, 8.528, 7.733], [2.184, 9.535, 9.951], [5.52, 9.767, 12.313], [5.276, 5.973, 10.912], [0.649, 3.451, 6.408], [0.347, 5.81, 5.698], [7.058, 9.874, 10.145], [4.195, 2.248, 6.598], [9.213, 5.822, 6.013], [9.158, 5.789, 7.64], [7.112, 2.638, 11.046], [9.852, 1.128, 6.164], [3.498, 5.899, 12.764], [2.956, 1.919, 14.582], [8.248, 0.815, 6.337], [3.086, 7.684, 8.352], [8.273, 8.459, 6.318], [10.147, 2.132, 8.44], [3.776, 5.484, 11.218], [4.507, 3.262, 9.572], [3.798, 1.894, 9.157], [9.658, 9.164, 12.861], [1.787, 7.833, 12.063], [3.977, 8.49, 13.777], [9.214, 1.031, 22.248], [5.291, 9.867, 22.949], [7.201, 6.922, 21.627], [4.017, 2.725, 24.146], [5.49, 6.188, 22.636], [4.949, 5.881, 20.443], [9.592, 7.862, 21.867], [6.075, 4.186, 19.359], [3.999, 4.073, 18.754], [10.004, 5.879, 20.51], [3.687, 7.701, 18.532], [2.91, 7.75, 23.893], [2.419, 5.702, 17.357], [1.122, 4.401, 22.453], [5.384, 2.655, 22.606], [7.844, 0.988, 23.784], [0.453, 6.397, 22.436], [9.92, 7.91, 18.813], [9.483, 0.801, 16.018], [7.946, 4.946, 17.086], [2.67, 4.404, 23.756], [3.471, 9.705, 24.341], [9.118, 3.904, 22.007], [4.869, 9.871, 20.669], [0.052, 2.599, 22.713], [2.444, 3.605, 17.433], [6.09, 8.136, 23.438], [6.939, 5.975, 24.133], [3.876, 4.308, 22.11], [6.405, 4.373, 22.229], [5.11, 2.524, 20.505], [8.804, 9.509, 23.746], [1.216, 8.345, 22.983], [4.43, 6.771, 16.955], [8.218, 8.856, 16.917], [9.502, 4.016, 19.939], [8.367, 7.588, 20.033], [8.065, 7.609, 23.308], [6.751, 3.285, 17.651], [9.213, 2.658, 24.266], [0.877, 2.303, 17.537], [1.539, 2.734, 24.318], [1.641, 6.159, 24.197], [1.194, 0.742, 22.778], [0.67, 10.122, 20.377], [10.095, 9.096, 16.457], [9.81, 5.041, 17.996], [8.952, 1.002, 18.632], [10.302, 9.838, 22.185], [3.944, 7.778, 22.235], [7.722, 2.96, 20.09], [7.755, 1.57, 17.107], [6.228, 0.045, 24.524], [0.695, 6.394, 18.754], [6.576, 8.012, 19.241], [0.154, 2.313, 20.396], [5.908, 5.623, 17.486], [4.844, 7.923, 20.029], [3.014, 4.891, 20.367], [5.356, 6.331, 14.584], [7.976, 4.301, 23.631], [1.522, 1.28, 15.067], [6.507, 0.926, 22.22], [1.964, 6.549, 20.551], [3.045, 6.628, 15.249], [6.738, 2.74, 24.114], [9.369, 6.034, 23.644], [3.894, 0.928, 22.27], [4.095, 6.016, 24.155], [7.796, 0.888, 20.232], [2.77, 1.124, 23.917], [2.978, 1.14, 19.185], [0.992, 0.872, 19.078], [4.632, 0.939, 19.837], [7.242, 6.542, 12.484], [0.588, 6.639, 12.606], [1.125, 4.213, 15.849], [6.769, 9.198, 15.99], [1.42, 4.302, 19.296], [8.364, 9.569, 20.738], [3.472, 2.758, 15.888], [1.388, 5.993, 15.742], [6.661, 1.419, 11.978], [10.047, 9.17, 14.446], [0.812, 10.156, 17.693], [7.118, 8.483, 14.416], [6.64, 0.428, 15.972], [0.951, 3.327, 12.552], [0.792, 5.009, 11.989], [5.298, 8.454, 16.499], [10.26, 2.883, 13.78], [7.045, 6.764, 14.192], [8.783, 3.206, 16.266], [7.731, 5.372, 19.246], [6.213, 0.786, 18.92], [2.511, 2.857, 13.272], [0.001, 2.32, 15.609]]}, "structure_after_r2SCAN": {"cell_angstrom": [10.5, 10.5, 30.0], "elements": "O O O Si O O O Si Si Si O O O O Si O O O O O O O O O O Si Si O O O Si Si O Si O O Si O O O Si Si Si O Si O O Si O O O O O O O O Si O Si O O Si Si O Si O Si Si O Si O O O Hf O O Hf O O Hf O O O Hf O O Hf Hf Hf O O Hf Hf O O O Hf Hf O O O O O O O Hf O Hf Hf Hf O O O O O O O Hf O O Hf O O Hf O Hf O O O Hf Hf O Hf O O O O O O O O Hf Hf O Nb Ge O Ge O Ge O O O Ge O O O O O Ge O O O Ge O O O O Nb", "tags": "1001110110101101100000101001101011100010000010100111001000101100001101112212211111121222211122112122221221111212122211112211211111112121122221211111111111111111111111111", "positions_angstrom": [[8.263, 9.864, 12.46], [8.244, 7.063, 5.476], [1.873, 1.411, 7.295], [3.942, 6.895, 13.892], [4.047, 0.753, 14.151], [2.64, 6.135, 10.311], [1.326, 9.439, 7.564], [6.822, 5.596, 11.238], [9.899, 2.758, 9.904], [7.905, 9.722, 8.772], [8.54, 2.112, 10.497], [9.821, 8.393, 6.754], [9.659, 7.597, 12.241], [7.139, 4.084, 11.777], [4.308, 3.884, 6.685], [2.891, 10.248, 12.198], [6.039, 2.867, 9.865], [9.495, 9.501, 9.101], [7.973, 9.884, 5.561], [5.726, 4.216, 5.961], [7.394, 2.097, 5.828], [3.8, 10.243, 7.79], [0.299, 9.952, 11.932], [7.485, 3.846, 7.878], [7.501, 5.842, 9.785], [7.238, 3.66, 6.265], [0.405, 1.994, 7.045], [9.507, 4.304, 9.664], [7.948, 5.91, 15.319], [1.698, 5.361, 8.031], [4.161, 9.982, 13.129], [2.68, 9.256, 8.412], [3.79, 3.89, 10.875], [1.746, 9.379, 11.494], [0.624, 2.558, 10.954], [7.784, 0.582, 7.891], [1.443, 4.853, 6.501], [3.001, 4.612, 5.99], [0.542, 7.231, 16.649], [8.394, 4.509, 5.486], [8.338, 4.94, 8.736], [3.43, 1.327, 7.685], [1.965, 6.646, 8.97], [0.536, 7.417, 9.028], [6.92, 10.328, 11.712], [4.382, 4.26, 8.288], [0.48, 6.318, 14.227], [0.031, 8.687, 8.157], [7.431, 8.528, 7.733], [2.175, 9.542, 9.939], [5.532, 9.756, 12.307], [5.276, 5.974, 10.926], [0.649, 3.451, 6.408], [0.347, 5.81, 5.698], [7.048, 9.878, 10.136], [4.195, 2.248, 6.598], [9.213, 5.822, 6.013], [9.158, 5.789, 7.64], [7.114, 2.633, 11.043], [9.852, 1.128, 6.164], [3.456, 5.882, 12.744], [2.935, 1.913, 14.526], [8.248, 0.815, 6.337], [3.086, 7.684, 8.352], [8.273, 8.459, 6.318], [10.147, 2.132, 8.44], [3.776, 5.474, 11.208], [4.513, 3.257, 9.568], [3.798, 1.894, 9.157], [9.665, 9.148, 12.815], [1.803, 7.836, 12.045], [3.969, 8.486, 13.762], [9.117, 0.969, 22.169], [5.194, 9.806, 22.87], [7.094, 6.872, 21.544], [3.92, 2.663, 24.068], [5.393, 6.126, 22.557], [4.87, 5.82, 20.374], [9.49, 7.801, 21.794], [6.003, 4.13, 19.277], [3.927, 4.027, 18.68], [9.928, 5.823, 20.434], [3.621, 7.645, 18.469], [2.813, 7.689, 23.814], [2.357, 5.659, 17.301], [1.025, 4.339, 22.374], [5.287, 2.593, 22.527], [7.747, 0.926, 23.706], [0.356, 6.335, 22.357], [9.82, 7.843, 18.722], [9.428, 0.762, 15.916], [7.887, 4.886, 17.013], [2.573, 4.342, 23.677], [3.374, 9.644, 24.262], [9.027, 3.852, 21.935], [4.78, 9.817, 20.59], [-0.045, 2.537, 22.634], [2.375, 3.557, 17.373], [5.992, 8.074, 23.359], [6.842, 5.914, 24.055], [3.779, 4.246, 22.032], [6.307, 4.312, 22.15], [5.018, 2.459, 20.419], [8.707, 9.447, 23.668], [1.119, 8.284, 22.904], [4.379, 6.717, 16.901], [8.139, 8.888, 16.872], [9.418, 3.961, 19.864], [8.274, 7.524, 19.954], [7.968, 7.548, 23.229], [6.719, 3.225, 17.588], [9.116, 2.596, 24.187], [0.811, 2.249, 17.446], [1.442, 2.672, 24.24], [1.543, 6.097, 24.118], [1.097, 0.68, 22.699], [0.571, 10.076, 20.294], [10.023, 9.051, 16.402], [9.746, 4.979, 17.921], [8.902, 0.972, 18.551], [10.204, 9.776, 22.106], [3.847, 7.716, 22.156], [7.64, 2.905, 20.03], [7.72, 1.522, 17.0], [6.131, -0.017, 24.445], [0.614, 6.342, 18.678], [6.487, 7.949, 19.152], [0.061, 2.259, 20.336], [5.843, 5.551, 17.414], [4.766, 7.868, 19.964], [2.94, 4.844, 20.288], [5.332, 6.301, 14.517], [7.879, 4.24, 23.553], [1.495, 1.27, 14.982], [6.41, 0.865, 22.141], [1.888, 6.498, 20.473], [3.009, 6.608, 15.202], [6.641, 2.678, 24.036], [9.272, 5.972, 23.565], [3.797, 0.867, 22.192], [3.998, 5.954, 24.076], [7.73, 0.834, 20.142], [2.672, 1.062, 23.838], [2.9, 1.087, 19.104], [0.902, 0.822, 18.999], [4.559, 0.878, 19.74], [7.275, 6.542, 12.456], [0.593, 6.637, 12.546], [1.074, 4.178, 15.79], [6.688, 9.185, 15.93], [1.344, 4.238, 19.224], [8.286, 9.513, 20.652], [3.428, 2.755, 15.833], [1.349, 5.96, 15.68], [6.67, 1.418, 11.983], [10.031, 9.11, 14.403], [0.75, 10.109, 17.622], [7.087, 8.477, 14.367], [6.556, 0.41, 15.878], [0.956, 3.335, 12.504], [0.798, 5.008, 11.923], [5.244, 8.397, 16.439], [10.241, 2.89, 13.704], [7.014, 6.763, 14.152], [8.732, 3.165, 16.167], [7.663, 5.316, 19.164], [6.146, 0.714, 18.852], [2.51, 2.863, 13.221], [-0.043, 2.289, 15.524]]}, "run_times": ["melt and quench of 2 cells with the learned potential PET-MAD, 64 runs (169 atoms): 3,325 to 6,371 s each on 4 vCPUs (AMD EPYC, Intel Xeon).", "r²SCAN relaxation, 128 runs (169 atoms): 109 to 1,990 s each on 16 vCPUs (AMD EPYC, Intel Xeon).", "HSE06 single point, 4 runs (169 atoms): 419 to 728 s each on 16 vCPUs (AMD EPYC, Intel Xeon)."]}